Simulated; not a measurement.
{"series": "dissociative adsorption, as the face changes (reaction: GeH₃SiH₃(g) → GeH₂SiH₃* + H*; crystal: Ge; cover of the other sites: none)", "what_changes": "the face", "about": "These values are gathered from the members' own records, and the series may have further members that aren't given here. A pair of members is compared in the methods that have both. The methods disagree on it if two put it in opposite orders, each by more than any stated margin, and it's otherwise too close to tell if one is within that margin. Signs are counted likewise. A percentage is null where the mean size is within the margin. Agreement between methods doesn't show that they're right.", "quantities": [{"quantity": "the barrier from the lowest earlier minimum on the surface to the saddle, in eV", "methods_and_checks": ["Plane-wave PAW DFT on slabs in the DFT code, with no zero-point terms. A learned potential proposed the structures, r²SCAN+rVV10 converged them, and any other method is a single point on those. This sort of step missed our check against measurements. Against 3 measured activation energies of hydrides' and HCl's sticking on Si(001) and Ge(001), with zero-point terms added and the lowest of our mechanisms for each, r²SCAN+rVV10 was off by 0.33 eV on average (98% of their mean size), and too low in each. On the same structures the error was 0.26 eV (77%) in HSE06-D3(BJ), 0.21 eV (62%) in rev-vdW-DF2, 0.19 eV (57%) in RPBE. An apparent activation energy of sticking is only a rough measure of the saddle's energy from the gas. RPBE has no dispersion term, so can put a state that dispersion binds, as it does a large adsorbed molecule, far too high. The methods' agreement is therefore also counted without it."], "members": [{"member": "(001)-2×1, at the two atoms of one dimer (bare Ge and bare Ge)", "r²SCAN+rVV10": 0.55, "HSE06-D3(BJ)": 0.65, "rev-vdW-DF2": 0.61, "RPBE": 0.49}, {"member": "(111)-2×2 with adatoms, at an adatom and the nearest rest atom (bare Ge and bare Ge)", "note": "Its own record lists a doubt.", "r²SCAN+rVV10": 0.68, "HSE06-D3(BJ)": 0.69, "rev-vdW-DF2": 0.76, "RPBE": 0.93}], "agreement": {"margin": 0.03, "all methods but RPBE": {"on_each_member's_sign": {"agree": 2, "disagree": 0}, "on_each_pair's_order": {"agree": 1, "disagree": 0}}, "all methods": {"on_each_member's_sign": {"agree": 2, "disagree": 0}, "on_each_pair's_order": {"agree": 1, "disagree": 0}}, "HSE06-D3(BJ) against r²SCAN+rVV10": {"on_each_member's_sign": {"agree": 2, "disagree": 0}, "on_each_pair's_order": {"agree": 1, "disagree": 0}, "mean_difference": 0.055, "mean_absolute_difference_as_percent_of_the_mean_size": 8.9, "mean_absolute_difference_in_changes_between_members_as_percent_of_their_mean_size": 69.2}, "rev-vdW-DF2 against r²SCAN+rVV10": {"on_each_member's_sign": {"agree": 2, "disagree": 0}, "on_each_pair's_order": {"agree": 1, "disagree": 0}, "mean_difference": 0.07, "mean_absolute_difference_as_percent_of_the_mean_size": 11.4, "mean_absolute_difference_in_changes_between_members_as_percent_of_their_mean_size": 15.4}, "RPBE against r²SCAN+rVV10": {"on_each_member's_sign": {"agree": 2, "disagree": 0}, "on_each_pair's_order": {"agree": 1, "disagree": 0}, "mean_difference": 0.095, "mean_absolute_difference_as_percent_of_the_mean_size": 25.2, "mean_absolute_difference_in_changes_between_members_as_percent_of_their_mean_size": 238.5}}}, {"quantity": "the largest rise on the whole way from the reactants to the products, any desorption included, in eV", "methods_and_checks": ["Plane-wave PAW DFT on slabs in the DFT code, with no zero-point terms. A learned potential proposed the structures, r²SCAN+rVV10 converged them, and any other method is a single point on those. This sort of step missed our check against measurements. Against 3 measured activation energies of hydrides' and HCl's sticking on Si(001) and Ge(001), with zero-point terms added and the lowest of our mechanisms for each, r²SCAN+rVV10 was off by 0.33 eV on average (98% of their mean size), and too low in each. On the same structures the error was 0.26 eV (77%) in HSE06-D3(BJ), 0.21 eV (62%) in rev-vdW-DF2, 0.19 eV (57%) in RPBE. An apparent activation energy of sticking is only a rough measure of the saddle's energy from the gas. RPBE has no dispersion term, so can put a state that dispersion binds, as it does a large adsorbed molecule, far too high. The methods' agreement is therefore also counted without it."], "members": [{"member": "(001)-2×1, at the two atoms of one dimer (bare Ge and bare Ge)", "r²SCAN+rVV10": 0.55, "HSE06-D3(BJ)": 0.65, "rev-vdW-DF2": 0.61, "RPBE": 0.68}, {"member": "(111)-2×2 with adatoms, at an adatom and the nearest rest atom (bare Ge and bare Ge)", "note": "Its own record lists a doubt.", "r²SCAN+rVV10": 0.68, "HSE06-D3(BJ)": 0.69, "rev-vdW-DF2": 0.76, "RPBE": 1.15}], "agreement": {"margin": 0.03, "all methods but RPBE": {"on_each_member's_sign": {"agree": 2, "disagree": 0}, "on_each_pair's_order": {"agree": 1, "disagree": 0}}, "all methods": {"on_each_member's_sign": {"agree": 2, "disagree": 0}, "on_each_pair's_order": {"agree": 1, "disagree": 0}}, "HSE06-D3(BJ) against r²SCAN+rVV10": {"on_each_member's_sign": {"agree": 2, "disagree": 0}, "on_each_pair's_order": {"agree": 1, "disagree": 0}, "mean_difference": 0.055, "mean_absolute_difference_as_percent_of_the_mean_size": 8.9, "mean_absolute_difference_in_changes_between_members_as_percent_of_their_mean_size": 69.2}, "rev-vdW-DF2 against r²SCAN+rVV10": {"on_each_member's_sign": {"agree": 2, "disagree": 0}, "on_each_pair's_order": {"agree": 1, "disagree": 0}, "mean_difference": 0.07, "mean_absolute_difference_as_percent_of_the_mean_size": 11.4, "mean_absolute_difference_in_changes_between_members_as_percent_of_their_mean_size": 15.4}, "RPBE against r²SCAN+rVV10": {"on_each_member's_sign": {"agree": 2, "disagree": 0}, "on_each_pair's_order": {"agree": 1, "disagree": 0}, "mean_difference": 0.3, "mean_absolute_difference_as_percent_of_the_mean_size": 48.8, "mean_absolute_difference_in_changes_between_members_as_percent_of_their_mean_size": 261.5}}}, {"quantity": "the saddle's energy from the gas, in eV", "methods_and_checks": ["Plane-wave PAW DFT on slabs in the DFT code, with no zero-point terms. A learned potential proposed the structures, r²SCAN+rVV10 converged them, and any other method is a single point on those. This sort of step missed our check against measurements. Against 3 measured activation energies of hydrides' and HCl's sticking on Si(001) and Ge(001), with zero-point terms added and the lowest of our mechanisms for each, r²SCAN+rVV10 was off by 0.33 eV on average (98% of their mean size), and too low in each. On the same structures the error was 0.26 eV (77%) in HSE06-D3(BJ), 0.21 eV (62%) in rev-vdW-DF2, 0.19 eV (57%) in RPBE. An apparent activation energy of sticking is only a rough measure of the saddle's energy from the gas. RPBE has no dispersion term, so can put a state that dispersion binds, as it does a large adsorbed molecule, far too high. The methods' agreement is therefore also counted without it."], "members": [{"member": "(001)-2×1, at the two atoms of one dimer (bare Ge and bare Ge)", "r²SCAN+rVV10": -0.06, "HSE06-D3(BJ)": -0.13, "rev-vdW-DF2": 0.1, "RPBE": 0.68}, {"member": "(111)-2×2 with adatoms, at an adatom and the nearest rest atom (bare Ge and bare Ge)", "note": "Its own record lists a doubt.", "r²SCAN+rVV10": 0.31, "HSE06-D3(BJ)": 0.13, "rev-vdW-DF2": 0.4, "RPBE": 1.15}], "agreement": {"margin": 0.03, "all methods but RPBE": {"on_each_member's_sign": {"agree": 1, "disagree": 1}, "on_each_pair's_order": {"agree": 1, "disagree": 0}}, "all methods": {"on_each_member's_sign": {"agree": 1, "disagree": 1}, "on_each_pair's_order": {"agree": 1, "disagree": 0}}, "HSE06-D3(BJ) against r²SCAN+rVV10": {"on_each_member's_sign": {"agree": 2, "disagree": 0}, "on_each_pair's_order": {"agree": 1, "disagree": 0}, "mean_difference": -0.125, "mean_absolute_difference_as_percent_of_the_mean_size": 67.6, "mean_absolute_difference_in_changes_between_members_as_percent_of_their_mean_size": 29.7}, "rev-vdW-DF2 against r²SCAN+rVV10": {"on_each_member's_sign": {"agree": 1, "disagree": 1}, "on_each_pair's_order": {"agree": 1, "disagree": 0}, "mean_difference": 0.125, "mean_absolute_difference_as_percent_of_the_mean_size": 67.6, "mean_absolute_difference_in_changes_between_members_as_percent_of_their_mean_size": 18.9}, "RPBE against r²SCAN+rVV10": {"on_each_member's_sign": {"agree": 1, "disagree": 1}, "on_each_pair's_order": {"agree": 1, "disagree": 0}, "mean_difference": 0.79, "mean_absolute_difference_as_percent_of_the_mean_size": 427.0, "mean_absolute_difference_in_changes_between_members_as_percent_of_their_mean_size": 27.0}}}, {"quantity": "the adsorption energy, in eV", "methods_and_checks": ["Plane-wave PAW DFT on slabs in the DFT code, with no zero-point terms. A learned potential proposed the structures, r²SCAN+rVV10 converged them, and any other method is a single point on those. This sort of step missed our check against measurements. Against 3 measured activation energies of hydrides' and HCl's sticking on Si(001) and Ge(001), with zero-point terms added and the lowest of our mechanisms for each, r²SCAN+rVV10 was off by 0.33 eV on average (98% of their mean size), and too low in each. On the same structures the error was 0.26 eV (77%) in HSE06-D3(BJ), 0.21 eV (62%) in rev-vdW-DF2, 0.19 eV (57%) in RPBE. An apparent activation energy of sticking is only a rough measure of the saddle's energy from the gas. RPBE has no dispersion term, so can put a state that dispersion binds, as it does a large adsorbed molecule, far too high. The methods' agreement is therefore also counted without it."], "members": [{"member": "(001)-2×1, at the two atoms of one dimer (bare Ge and bare Ge)", "r²SCAN+rVV10": -0.61, "HSE06-D3(BJ)": -0.78, "rev-vdW-DF2": -0.51, "RPBE": 0.19}, {"member": "(111)-2×2 with adatoms, at an adatom and the nearest rest atom (bare Ge and bare Ge)", "note": "Its own record lists a doubt.", "r²SCAN+rVV10": -0.37, "HSE06-D3(BJ)": -0.56, "rev-vdW-DF2": -0.36, "RPBE": 0.21}], "agreement": {"margin": 0.03, "all methods but RPBE": {"on_each_member's_sign": {"agree": 2, "disagree": 0}, "on_each_pair's_order": {"agree": 1, "disagree": 0}}, "all methods": {"on_each_member's_sign": {"agree": 0, "disagree": 2}, "on_each_pair's_order": {"agree": 0, "disagree": 0, "too_close_to_tell": 1}}, "HSE06-D3(BJ) against r²SCAN+rVV10": {"on_each_member's_sign": {"agree": 2, "disagree": 0}, "on_each_pair's_order": {"agree": 1, "disagree": 0}, "mean_difference": -0.18, "mean_absolute_difference_as_percent_of_the_mean_size": 36.7, "mean_absolute_difference_in_changes_between_members_as_percent_of_their_mean_size": 8.3}, "rev-vdW-DF2 against r²SCAN+rVV10": {"on_each_member's_sign": {"agree": 2, "disagree": 0}, "on_each_pair's_order": {"agree": 1, "disagree": 0}, "mean_difference": 0.055, "mean_absolute_difference_as_percent_of_the_mean_size": 11.2, "mean_absolute_difference_in_changes_between_members_as_percent_of_their_mean_size": 37.5}, "RPBE against r²SCAN+rVV10": {"on_each_member's_sign": {"agree": 0, "disagree": 2}, "on_each_pair's_order": {"agree": 0, "disagree": 0, "too_close_to_tell": 1}, "mean_difference": 0.69, "mean_absolute_difference_as_percent_of_the_mean_size": 140.8, "mean_absolute_difference_in_changes_between_members_as_percent_of_their_mean_size": 91.7}}}, {"quantity": "the reaction energy, in eV", "methods_and_checks": ["Plane-wave PAW DFT on slabs in the DFT code, with no zero-point terms. A learned potential proposed the structures, r²SCAN+rVV10 converged them, and any other method is a single point on those. This sort of step missed our check against measurements. Against 3 measured activation energies of hydrides' and HCl's sticking on Si(001) and Ge(001), with zero-point terms added and the lowest of our mechanisms for each, r²SCAN+rVV10 was off by 0.33 eV on average (98% of their mean size), and too low in each. On the same structures the error was 0.26 eV (77%) in HSE06-D3(BJ), 0.21 eV (62%) in rev-vdW-DF2, 0.19 eV (57%) in RPBE. An apparent activation energy of sticking is only a rough measure of the saddle's energy from the gas. RPBE has no dispersion term, so can put a state that dispersion binds, as it does a large adsorbed molecule, far too high. The methods' agreement is therefore also counted without it."], "members": [{"member": "(001)-2×1, at the two atoms of one dimer (bare Ge and bare Ge)", "r²SCAN+rVV10": -1.92, "HSE06-D3(BJ)": -2.09, "rev-vdW-DF2": -1.55, "RPBE": -0.9}, {"member": "(111)-2×2 with adatoms, at an adatom and the nearest rest atom (bare Ge and bare Ge)", "note": "Its own record lists a doubt.", "r²SCAN+rVV10": -1.23, "HSE06-D3(BJ)": -1.51, "rev-vdW-DF2": -0.9, "RPBE": -0.33}], "agreement": {"margin": 0.03, "all methods but RPBE": {"on_each_member's_sign": {"agree": 2, "disagree": 0}, "on_each_pair's_order": {"agree": 1, "disagree": 0}}, "all methods": {"on_each_member's_sign": {"agree": 2, "disagree": 0}, "on_each_pair's_order": {"agree": 1, "disagree": 0}}, "HSE06-D3(BJ) against r²SCAN+rVV10": {"on_each_member's_sign": {"agree": 2, "disagree": 0}, "on_each_pair's_order": {"agree": 1, "disagree": 0}, "mean_difference": -0.225, "mean_absolute_difference_as_percent_of_the_mean_size": 14.3, "mean_absolute_difference_in_changes_between_members_as_percent_of_their_mean_size": 15.9}, "rev-vdW-DF2 against r²SCAN+rVV10": {"on_each_member's_sign": {"agree": 2, "disagree": 0}, "on_each_pair's_order": {"agree": 1, "disagree": 0}, "mean_difference": 0.35, "mean_absolute_difference_as_percent_of_the_mean_size": 22.2, "mean_absolute_difference_in_changes_between_members_as_percent_of_their_mean_size": 5.8}, "RPBE against r²SCAN+rVV10": {"on_each_member's_sign": {"agree": 2, "disagree": 0}, "on_each_pair's_order": {"agree": 1, "disagree": 0}, "mean_difference": 0.96, "mean_absolute_difference_as_percent_of_the_mean_size": 61.0, "mean_absolute_difference_in_changes_between_members_as_percent_of_their_mean_size": 17.4}}}]}